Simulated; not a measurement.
{"formula": "La2Cu4InAl3", "space_group": "P-4m2", "property": "orbital make-up of the electronic states", "method": {"name": "r²SCAN, with Löwdin's projections of the states", "program": "our DFT code", "known_error": "In our tests on 61 crystals, our DFT code and VASP agreed within 0.05 eV on a centre and 1 point on a share nine times in ten, but another choice of orbitals often changes a share by 10 to 60% of itself, and typically moves a centre by 0.1 eV, or by 0.3 for an early metal's d and 0.7 for a metal's p."}, "notes": ["Our DFT code projects the states on free atoms' orbitals, made orthogonal by Löwdin's method, and our own script averages over energy, so counts and shares are approximate.", "A shell's centre is the mean energy of the middle 80% of its filled states, over all its element's atoms, and its marks are the means around their 10% and 90% points. Its count includes its share of the bonds, so a formally empty shell has one too.", "Energies are from the Fermi level, and states are counted down to −12 eV, or −17 for La 5d, In 5s, In 5p and Al 3p. A shell may have gaps between its marks, so its centre is a mean and needn't be a level. Weight in a distant band can pull a mark far out, and the centre too.", "Densities of states are of both spins, and are converged to about 5%, except beside narrow peaks and in dips. Those at the Fermi level are averaged over about 0.1 eV, so beside a steep edge they take in its tail.", "The rest of the states lies in shells that aren't named, such as most elements' outer s, or in no orbital, as between the atoms. Most metals' empty p shells aren't projected on, so their neighbours' counts and shares take in part of that weight.", "The d shell of La is wide enough to take in part of the neighbours' states, so its weight in the filled states and at the Fermi level can be too high.", "The f shell of La is empty in the free atom, so its count is mixed in from other states, and its weight in the filled states and at the Fermi level depends much on the projection.", "These states are calculated without spin–orbit coupling, which would split In 5p."], "structure": {"cell": {"a": 4.346, "c": 10.282}, "sites": [["La", "2g", 0, 0.5, 0.2379], ["Cu", "1a", 0, 0, 0], ["Cu", "1b", 0.5, 0.5, 0], ["Cu", "2g", 0, 0.5, 0.6422], ["In", "1c", 0.5, 0.5, 0.5], ["Al", "1d", 0, 0, 0.5], ["Al", "2g", 0, 0.5, 0.8826]], "relaxed_in": "r²SCAN", "starting_structure": "a calculated one from the Alexandria database"}, "values": {"filled_shells": {"La 5d": {"electrons_per_atom": 2.2, "centre_eV": -2.07, "lower_mark_eV": -5.8, "upper_mark_eV": -0.2}, "La 4f": {"electrons_per_atom": 0.1, "centre_eV": -1.66, "lower_mark_eV": -4.1, "upper_mark_eV": -0.2}, "Cu 3d": {"electrons_per_atom": 9.7, "centre_eV": -3.23, "lower_mark_eV": -3.8, "upper_mark_eV": -2.6}, "In 5s": {"electrons_per_atom": 1.2, "centre_eV": -5.77, "lower_mark_eV": -8.2, "upper_mark_eV": -1.8}, "In 5p": {"electrons_per_atom": 2.4, "centre_eV": -2.74, "lower_mark_eV": -6.9, "upper_mark_eV": -0.4}, "Al 3p": {"electrons_per_atom": 2.5, "centre_eV": -2.33, "lower_mark_eV": -6.6, "upper_mark_eV": -0.3}}, "states_at_the_fermi_level_per_eV_per_atom": 0.67, "mean_states_per_eV_per_atom_in_ranges_from_the_fermi_level": {"−1.5 to 0 eV": 0.59, "−0.3 to 0 eV": 0.72, "0 to 0.3 eV": 0.53, "0 to 1.5 eV": 0.36}, "shares_at_the_fermi_level_percent": {"La 5d": 40, "Al 3p": 31, "Cu 3d": 9, "In 5p": 7, "La 4f": 3, "the rest": 10}, "states_at_the_fermi_level_per_eV_per_atom_of_its_element": {"La 5d": 1.33, "La 4f": 0.084, "Cu 3d": 0.15, "In 5s": 0.033, "In 5p": 0.49, "Al 3p": 0.68}}, "ground_state": {"method": "r²SCAN", "program": "our DFT code", "energy_above_hull_meV_per_atom": 68, "magnetic_order": "none"}, "notes_on_the_results": {"notes": ["Within 1.5 eV of the Fermi level the density of states, per eV and atom and averaged over about 0.1 eV, is highest (0.79) at −0.35 eV. It stays above half of that from −1.58 to +0.47 eV, which reaches beyond those 1.5 eV. Within 1.5 eV of the Fermi level it is lowest (0.24) at +1.20 eV."]}, "run_times": {"this_property": ["Our DFT code, r²SCAN single point with density of states (10 atoms, 256 k-points, 1,575-point k-mesh for the density of states): 29 s on 16 vCPUs (AMD EPYC)."]}}